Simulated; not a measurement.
{"layers_of": "N(CH3)2", "formula": "C2H6N", "series": "Only the coverage changes.", "face": "C49-TiSi₂(021)", "about": "Part of a network of reactions for the thermal atomic layer deposition of TiSi2 on itself. The slab was cut from the crystal at rev-vdW-DF2's lattice (a = 3.537, b = 13.585, c = 3.572 Å), and is 8.6 Å thick, with its lowest 56% of atoms held and Si outermost. In rev-vdW-DF2 it had the lowest surface energy, by only 0.1%, of 34 endings of 9 low-index faces that aren't polar, each in its smallest cell, at chemical potentials midway between those of the film's equilibria with its two neighbouring solids. In rev-vdW-DF2's tests of this slab with Cl, CO and an adatom, a finer k-mesh than the energies' moved an energy of adsorption by up to 0.010 eV (0.7%), a wider cell (where the site was the same) by 0.01 eV (0.8%), and more held layers by 0.04 eV (3.3%), where the percentages are of those energies' mean size. By rev-vdW-DF2's static energies this ending would take up more Si even at the film's Si-poor limit, so a lone fragment here binds to a face that would probably be partly covered. The solid TiSi2 of a cycle's reactions is the usual form, against which this one's static energy is -0.015 eV an atom in rev-vdW-DF2. The film is taken to be this form of the crystal, though it may grow in another, or be amorphous.", "method": "Plane-wave PAW DFT in our DFT code. rev-vdW-DF2 made the structures and vibrations, from starts that learned potentials proposed, and r²SCAN+rVV10, optB88-vdW and RPBE are single points on those structures. optB88-vdW is close kin to rev-vdW-DF2, so their agreement shows little. RPBE has no dispersion, so it binds large fragments too weakly, to the slab and to each other. A star marks what is adsorbed. Energies are electronic, with no zero-point energy unless they say so. PET-MAD ran with D3 dispersion. The slab is Ti30Si60, with its lowest 50 atoms held, in a cell of 1.36 nm² by 25 Å, with a dipole correction. Its k-mesh is 2×2 shifted for structures and 3×3 for energies, which are extrapolated from a Gaussian smearing of 0.2 eV. Each energy had a search for lower electronic states. rev-vdW-DF2's also tested for a magnet, and the other methods have spin only where it found one. Each layer is the lowest that was found with every copy whole and touching the slab, and with no atom of the slab over about 1.8 Å from its site. It has to repeat with the cell, so an order that doesn't fit is missed. Copies may not come within bonding distance, of about 1.25 single bonds, except by metal, Si or B atoms, or as bare P. Nothing here tests a layer against breaking up, or against a compound of the film.", "known_errors": ["Against 9 binding energies of H, O and small molecules on Ru, Rh and Ir, derived from measurements, the mean absolute error was 0.33 eV (29% of the mean size) in rev-vdW-DF2, 0.49 (43%) in r²SCAN+rVV10, 0.33 (29%) in optB88-vdW and 0.29 (25%) in RPBE. In rev-vdW-DF2, all of them were too strong. RPBE's error is mostly that of NH₃ and two alkanes, which it binds too weakly or not at all. In rev-vdW-DF2, 7 differences between them of over 0.2 eV (0.61 on average) were 25% off, and 100% had the right sign. So rev-vdW-DF2 missed our pass mark (0.2 eV and 25%, with differences under 50% off and 85% right in sign). Trends between faces are barely tested. No measured case had a halogen, a precursor or a large ligand, or was on Mo or a compound.", "Against the 7 densest layers seen in vacuum on Ru and Rh, the mean absolute error was 0.10 of a layer (17% of the mean size) in rev-vdW-DF2, 0.14 (23%) in r²SCAN+rVV10, 0.10 (17%) in optB88-vdW and 0.08 (14%) in RPBE. Ours end where one more molecule binds by under 30 kT, partly at assumed temperatures, and Cl's and Br's were 56% and 31% too dense in rev-vdW-DF2, though slow sticking may limit the measured ones. Against 2 measured falls of binding with coverage on Ru, the mean absolute error was 0.18 eV (41% of the mean size) in rev-vdW-DF2, 0.15 (34%) in r²SCAN+rVV10, 0.18 (40%) in optB88-vdW and 0.07 (16%) in RPBE. So rev-vdW-DF2 met our pass mark (20% in the layers, and 0.2 eV and 50% in the falls). No measured case was of a large ligand, or on Mo or a compound.", "For 42 random fragments and faces, a search twice as long from another seed differed by 0.010 eV a copy on average over 216 counts (4% of their mean change with coverage), and 0.24 at worst, where no atom of the slab had moved by over 0.8 Å. Where one had, it was 0.037 eV a copy on average over 69 counts (11% of their mean change with coverage), and 0.23 at worst.", "In 54 random cases with no spin in the narrower cells, VASP's r²SCAN+rVV10 gave the changes in a copy's mean energy with coverage within 0.011 eV of this program's on average (2.4% of their mean size), and 0.05 eV at worst."], "search": "At each count the learned potential PET-MAD began 64 to 96 relaxations, of ordered and random arrangements and of changes to the lowest. Another learned potential also ranked the lowest, with short anneals. DFT relaxed up to 4 of each count, and a lower one may exist.", "reaction": "2 CH4(g) + NH3(g) → N(CH3)2* + 2.5 H2(g)", "how_to_read": "A further copy's energy is the mean for those added since the row before. Structures have z from the clean slab's highest atom, and leave out H. Distances between copies leave out H.", "clean_face_in_rev-vdW-DF2": {"sides_Å": [[11.71, 0.0], [-1.65, 11.59]], "repeats_of_its_smallest_cell": 5, "work_function_eV": 4.95, "highest_atoms_Å": "Si 8.72 1.95 -2.32; Si 6.04 4.27 -2.32; Si 9.74 11.22 -2.32; Si 0.70 8.90 -2.32; Si 3.37 6.58 -2.32; Si 4.95 11.10 -1.83; Si 3.93 1.83 -1.83; Si 7.62 8.78 -1.83; Si 10.29 6.46 -1.83; Si 1.26 4.14 -1.83; Ti 3.24 9.13 -1.30; Ti 0.57 11.44 -1.30; Ti 5.91 6.81 -1.30; Ti 8.58 4.49 -1.31; Ti 11.25 2.17 -1.31; Ti 6.46 2.05 -1.03; Ti 3.79 4.37 -1.03; Ti 7.48 11.32 -1.03; Ti 10.16 9.00 -1.03; Ti 1.12 6.68 -1.03; Si 4.80 0.13 -0.28; Si 2.12 2.45 -0.28; Si 5.81 9.41 -0.28; Si 8.49 7.08 -0.28; Si -0.55 4.76 -0.28; Si 0.87 9.10 0.00; Si 9.91 11.42 0.00; Si 3.55 6.78 0.00; Si 6.22 4.46 0.00; Si 8.89 2.14 0.00"}, "layers": [{"copies": 1, "per_nm²": 0.7, "each_further_copy_eV": {"rev-vdW-DF2": 0.66, "r²SCAN+rVV10": 0.82, "optB88-vdW": 0.61, "RPBE": 1.9, "range": "1.29 eV, 129% of their mean size (0.21 eV without RPBE)", "signs": "agree"}, "in_rev-vdW-DF2": {"copies_by_their_bonds": {"N to 1 Si and 1 Ti": 1}, "bonds_to_the_slab_Å": {"N–Si": "1.85", "N–Ti": "2.32"}, "mean_bader_charge_e": -0.75, "work_function_eV": 4.46, "largest_move_of_a_slab_atom_Å": 0.19, "structure_Å": "C 8.36 8.74 1.84; N 9.23 7.94 0.95; C 10.14 7.18 1.84"}}, {"copies": 2, "per_nm²": 1.5, "each_further_copy_eV": {"rev-vdW-DF2": 0.73, "r²SCAN+rVV10": 0.89, "optB88-vdW": 0.69, "RPBE": 1.99, "range": "1.30 eV, 121% of their mean size (0.20 eV without RPBE)", "signs": "agree"}, "mean_of_all_copies_eV": {"rev-vdW-DF2": 0.69, "r²SCAN+rVV10": 0.85, "optB88-vdW": 0.65, "RPBE": 1.95}, "in_rev-vdW-DF2": {"copies_by_their_bonds": {"N to 1 Si and 1 Ti": 2}, "bonds_to_the_slab_Å": {"N–Si": "1.85", "N–Ti": "2.32"}, "to_the_nearest_other_copy_Å": "4.71", "mean_bader_charge_e": -0.76, "work_function_eV": 4.03, "largest_move_of_a_slab_atom_Å": 0.21, "structure_Å": "C -0.69 6.40 1.83; N 0.18 5.61 0.94; C 1.10 4.86 1.83; C 4.66 1.77 1.83; N 5.53 0.97 0.94; C 6.44 0.22 1.83"}}, {"copies": 3, "per_nm²": 2.2, "each_further_copy_eV": {"rev-vdW-DF2": 1.25, "r²SCAN+rVV10": 1.45, "optB88-vdW": 1.15, "RPBE": 2.27, "range": "1.12 eV, 73% of their mean size (0.30 eV without RPBE)", "signs": "agree"}, "mean_of_all_copies_eV": {"rev-vdW-DF2": 0.88, "r²SCAN+rVV10": 1.05, "optB88-vdW": 0.82, "RPBE": 2.05}, "in_rev-vdW-DF2": {"copies_by_their_bonds": {"N to 1 Si and 1 Ti": 2, "N to 1 Si": 1}, "bonds_to_the_slab_Å": {"N–Si": "1.75 to 1.85", "N–Ti": "2.32"}, "to_the_nearest_other_copy_Å": "3.75 to 4.54", "mean_bader_charge_e": -0.75, "work_function_eV": 3.82, "largest_move_of_a_slab_atom_Å": 0.22, "structure_Å": "C -0.69 6.40 1.83; N 0.18 5.60 0.94; C 1.10 4.85 1.83; C 4.68 1.80 1.83; N 5.54 0.98 0.94; C 6.45 0.24 1.83; C 10.57 0.26 2.73; N 11.73 0.00 1.88; C 12.99 0.36 2.49"}}, {"copies": 4, "per_nm²": 2.9, "each_further_copy_eV": {"rev-vdW-DF2": 1.29, "r²SCAN+rVV10": 1.49, "optB88-vdW": 1.18, "RPBE": 2.38, "range": "1.20 eV, 76% of their mean size (0.31 eV without RPBE)", "signs": "agree"}, "mean_of_all_copies_eV": {"rev-vdW-DF2": 0.98, "r²SCAN+rVV10": 1.16, "optB88-vdW": 0.91, "RPBE": 2.14}, "in_rev-vdW-DF2": {"copies_by_their_bonds": {"N to 1 Si and 1 Ti": 2, "N to 1 Si": 2}, "bonds_to_the_slab_Å": {"N–Si": "1.75 to 1.86", "N–Ti": "2.32 to 2.37"}, "to_the_nearest_other_copy_Å": "3.54 to 3.75", "mean_bader_charge_e": -0.75, "work_function_eV": 3.69, "largest_move_of_a_slab_atom_Å": 0.22, "structure_Å": "C -0.65 6.44 1.83; N 0.20 5.62 0.93; C 1.14 4.90 1.82; C 6.44 0.22 1.82; N 5.50 0.95 0.95; C 4.61 1.70 1.87; C 11.89 1.33 2.48; N 11.71 0.03 1.88; C 12.13 -1.08 2.73; C 7.68 5.02 2.47; N 6.38 4.76 1.89; C 5.28 5.24 2.72"}}, {"copies": 5, "per_nm²": 3.7, "each_further_copy_eV": {"rev-vdW-DF2": 1.47, "r²SCAN+rVV10": 1.63, "optB88-vdW": 1.35, "RPBE": 2.85, "range": "1.50 eV, 82% of their mean size (0.28 eV without RPBE)", "signs": "agree"}, "mean_of_all_copies_eV": {"rev-vdW-DF2": 1.08, "r²SCAN+rVV10": 1.26, "optB88-vdW": 1.0, "RPBE": 2.28}, "in_rev-vdW-DF2": {"copies_by_their_bonds": {"N to 1 Si": 3, "N to 1 Si and 1 Ti": 2}, "bonds_to_the_slab_Å": {"N–Si": "1.76 to 1.86", "N–Ti": "2.32 to 2.33"}, "to_the_nearest_other_copy_Å": "3.13 to 3.75", "mean_bader_charge_e": -0.76, "work_function_eV": 3.5, "largest_move_of_a_slab_atom_Å": 0.25, "structure_Å": "C 0.12 1.35 2.47; N 0.01 0.04 1.86; C 0.47 -1.04 2.71; C 7.69 4.86 2.50; N 6.39 4.68 1.90; C 5.30 4.96 2.81; C 7.20 9.46 2.09; N 5.95 9.16 1.41; C 4.90 8.81 2.36; C 6.46 0.45 1.82; N 5.45 1.05 0.93; C 4.51 1.74 1.84; C 1.14 4.89 1.81; N 0.21 5.62 0.93; C -0.64 6.43 1.83"}}, {"copies": 6, "per_nm²": 4.4, "each_further_copy_eV": {"rev-vdW-DF2": 1.63, "r²SCAN+rVV10": 1.79, "optB88-vdW": 1.5, "RPBE": 3.17, "range": "1.67 eV, 83% of their mean size (0.29 eV without RPBE)", "signs": "agree"}, "mean_of_all_copies_eV": {"rev-vdW-DF2": 1.17, "r²SCAN+rVV10": 1.35, "optB88-vdW": 1.08, "RPBE": 2.43}, "in_rev-vdW-DF2": {"copies_by_their_bonds": {"N to 1 Si": 4, "N to 1 Si and 1 Ti": 2}, "bonds_to_the_slab_Å": {"N–Si": "1.76 to 1.85", "N–Ti": "2.33 to 2.37"}, "to_the_nearest_other_copy_Å": "3.11 to 3.32", "mean_bader_charge_e": -0.76, "work_function_eV": 3.46, "largest_move_of_a_slab_atom_Å": 0.27, "structure_Å": "C 5.63 11.03 1.86; N 6.50 10.29 0.92; C 7.51 9.64 1.76; C 7.86 2.60 2.82; N 8.98 2.41 1.91; C 10.26 2.38 2.58; C 2.42 10.06 2.30; N 1.11 9.72 1.80; C 0.07 10.32 2.63; C 1.94 3.88 1.87; N 2.85 3.21 0.93; C 3.82 2.49 1.77; C 5.00 6.96 2.60; N 3.70 6.93 1.98; C 2.62 6.95 2.95; C 8.36 5.84 2.32; N 8.81 6.84 1.38; C 9.90 7.59 1.94"}}, {"copies": 7, "per_nm²": 5.2, "each_further_copy_eV": {"rev-vdW-DF2": 2.3, "r²SCAN+rVV10": 2.39, "optB88-vdW": 2.19, "RPBE": 4.1, "range": "1.91 eV, 70% of their mean size (0.20 eV without RPBE)", "signs": "agree"}, "mean_of_all_copies_eV": {"rev-vdW-DF2": 1.33, "r²SCAN+rVV10": 1.49, "optB88-vdW": 1.24, "RPBE": 2.67}, "in_rev-vdW-DF2": {"copies_by_their_bonds": {"N to 1 Si": 5, "N to 1 Si and 1 Ti": 2}, "bonds_to_the_slab_Å": {"N–Si": "1.75 to 1.85", "N–Ti": "2.32 to 2.39"}, "to_the_nearest_other_copy_Å": "3.07 to 3.37", "mean_bader_charge_e": -0.76, "work_function_eV": 3.41, "largest_move_of_a_slab_atom_Å": 0.26, "structure_Å": "C 9.35 1.22 2.91; N 9.21 2.30 1.96; C 8.84 3.52 2.62; C 1.61 10.68 2.42; N 1.38 9.37 1.86; C 1.71 8.33 2.81; C 6.90 5.90 2.66; N 5.97 5.12 1.88; C 4.71 4.98 2.59; C 7.19 9.40 2.01; N 5.94 9.20 1.32; C 4.82 8.91 2.19; C -0.96 12.80 2.48; N -1.38 11.54 1.87; C -1.56 10.42 2.77; C 1.00 4.78 1.83; N 0.10 5.56 0.95; C -0.81 6.32 1.83; C 4.67 1.92 1.80; N 5.48 1.06 0.91; C 6.50 0.50 1.80"}}, {"copies": 8, "per_nm²": 5.9, "each_further_copy_eV": {"rev-vdW-DF2": 3.19, "r²SCAN+rVV10": 3.31, "optB88-vdW": 3.19, "RPBE": 5.37, "range": "2.18 eV, 58% of their mean size (0.12 eV without RPBE)", "signs": "agree"}, "mean_of_all_copies_eV": {"rev-vdW-DF2": 1.56, "r²SCAN+rVV10": 1.72, "optB88-vdW": 1.48, "RPBE": 3.0}, "in_rev-vdW-DF2": {"copies_by_their_bonds": {"N to 1 Si": 5, "C to 1 Ti; H to 1 Ti; N to 1 Si": 2, "N to 1 Si and 1 Ti": 1}, "bonds_to_the_slab_Å": {"C–Ti": "2.56", "H–Ti": "2.11 to 2.14", "N–Si": "1.75 to 1.85", "N–Ti": "2.28"}, "to_the_nearest_other_copy_Å": "2.96 to 3.11", "mean_bader_charge_e": -0.77, "work_function_eV": 3.19, "largest_move_of_a_slab_atom_Å": 0.55, "structure_Å": "C 1.15 8.47 2.99; N 0.69 9.40 1.98; C -0.15 10.41 2.57; C 1.25 2.12 2.35; N 2.15 2.54 1.30; C 3.05 3.52 1.82; C 0.69 5.82 1.35; N -0.33 4.82 1.31; C -1.04 4.58 2.55; C 4.42 0.01 2.66; N 4.68 0.49 1.32; C 5.46 1.68 1.28; C 8.01 2.90 2.85; N 8.94 2.17 2.02; C 9.76 1.31 2.85; C 5.74 10.98 1.79; N 6.61 10.27 0.85; C 7.68 9.66 1.62; C 7.62 6.42 2.38; N 8.62 6.83 1.42; C 9.69 7.55 2.08; C 4.25 8.33 2.44; N 4.02 7.01 1.90; C 4.41 5.99 2.86"}}, {"copies": 9, "per_nm²": 6.6, "mean_of_all_copies_eV": {"rev-vdW-DF2": 1.87, "r²SCAN+rVV10": 2.03, "optB88-vdW": 1.81, "RPBE": 3.4}, "in_rev-vdW-DF2": {"copies_by_their_bonds": {"N to 1 Si": 4, "C to 1 Ti; N to 1 Si": 3, "C to 1 Ti; H to 1 Ti; N to 1 Si and 1 Ti": 1, "C to 1 Ti; H to 1 Ti; N to 1 Si": 1}, "bonds_to_the_slab_Å": {"C–Ti": "2.50 to 2.65", "H–Ti": "2.02", "N–Si": "1.75 to 1.88", "N–Ti": "2.21"}, "to_the_nearest_other_copy_Å": "2.89 to 3.06", "mean_bader_charge_e": -0.79, "work_function_eV": 3.02, "largest_move_of_a_slab_atom_Å": 1.01, "structure_Å": "C 2.34 8.19 2.59; N 3.27 7.26 1.98; C 3.84 6.37 2.96; C 7.53 5.44 2.79; N 6.59 4.52 2.16; C 5.91 3.84 3.26; C 6.48 8.29 2.38; N 5.69 9.21 1.62; C 4.88 10.01 2.51; C 9.02 0.20 1.51; N 8.91 1.60 1.69; C 8.59 2.08 3.02; C 10.00 7.40 1.82; N 9.23 7.96 0.72; C 8.81 9.30 1.01; C -0.32 10.46 2.75; N -1.08 11.52 2.11; C -1.93 12.11 3.14; C 0.81 5.63 1.37; N -0.32 4.76 1.27; C -1.07 4.44 2.46; C 6.06 1.23 1.31; N 4.81 0.56 1.15; C 3.96 0.51 2.31; C 3.50 3.63 1.35; N 2.31 2.87 1.22; C 1.56 2.76 2.44"}}, {"copies": 10, "per_nm²": 7.4, "mean_of_all_copies_eV": {"rev-vdW-DF2": 2.23, "r²SCAN+rVV10": 2.4, "optB88-vdW": 2.16, "RPBE": 3.81}, "in_rev-vdW-DF2": {"copies_by_their_bonds": {"N to 1 Si": 5, "C to 1 Ti; H to 1 Ti (×2); N to 1 Si": 2, "H to 1 Ti; N to 1 Si": 1, "C to 1 Ti; H to 1 Ti; N to 1 Si": 1, "N to 1 Si and 1 Ti": 1}, "bonds_to_the_slab_Å": {"C–Ti": "2.27 to 2.55", "H–Ti": "1.85 to 2.12", "N–Si": "1.74 to 1.86", "N–Ti": "2.28"}, "to_the_nearest_other_copy_Å": "2.81 to 2.92", "mean_bader_charge_e": -0.78, "work_function_eV": 3.07, "largest_move_of_a_slab_atom_Å": 1.64, "structure_Å": "C 5.86 4.56 3.03; N 6.72 4.46 1.87; C 7.91 3.76 2.29; C 0.76 8.54 3.03; N 1.48 8.88 1.83; C 2.80 9.43 2.02; C 3.27 6.71 3.17; N 4.05 6.82 1.95; C 5.30 7.45 2.32; C 8.94 0.63 3.65; N 9.74 1.34 2.66; C 10.35 2.45 3.35; C 4.77 0.79 2.76; N 4.83 0.94 1.30; C 5.80 1.90 1.00; C 1.42 2.76 2.33; N 2.30 2.86 1.20; C 3.41 3.68 1.54; C 9.86 7.97 1.31; N 8.80 7.01 1.39; C 8.27 6.90 2.74; C 13.70 -0.08 2.60; N 12.38 -0.51 2.21; C 11.64 -0.73 3.44; C -0.88 5.35 2.57; N -0.35 5.08 1.26; C 0.93 5.67 1.16; C 7.39 9.56 1.64; N 6.41 10.18 0.78; C 5.49 10.95 1.58"}}], "denser_layers": "The search stopped once further copies bound over 3.5 eV more weakly than a lone one on PET-MAD. ", "whether_the_methods_agree_on_further_copies": {"margin_eV": 0.05, "on_each_member's_sign": {"agree": 8, "disagree": 0}, "on_each_pair's_order": {"agree": 27, "disagree": 0, "too_close_to_tell": 1}}, "doubts": ["Some of these results are doubtful; see the notes after them."], "notes_on_the_results": {"doubts": ["With 9, 10 in the cell, atoms of the slab move by up to 1.6 Å, which the listed structures don't show. So those energies include a lifting of atoms or a rebuilding of the face, which wasn't searched for itself. They can lie several eV a cell above the lowest, so no further copy's energy is listed between such a row and the next."]}, "run_times": ["a search for a fragment's layers with the learned potential PET-MAD (180 atoms): 7,339 s on 16 vCPUs (Intel Xeon).", "anneals by molecular dynamics, and relaxations with a learned potential, and not DFT, 10 runs (99 to 180 atoms): 88 to 147 s each on one shared H100.", "relaxations with a learned potential, and not DFT, 10 runs (99 to 180 atoms): 1 to 3 s each on one shared H100.", "rev-vdW-DF2 relaxation of a slab in our DFT code, 38 runs (90 to 180 atoms): 52 to 957 s each on 16 vCPUs (AMD EPYC, Intel Xeon).", "rev-vdW-DF2 single point on a slab in our DFT code, with a search for lower electronic states, 12 runs (90 to 180 atoms): 31 to 1,267 s each on 16 vCPUs (AMD EPYC, Intel Xeon).", "r²SCAN+rVV10 single point on a slab in our DFT code, with a search for lower electronic states, 11 runs (90 to 180 atoms): 119 to 730 s each on 16 vCPUs (AMD EPYC, Intel Xeon).", "optB88-vdW single point on a slab in our DFT code, with a search for lower electronic states, 11 runs (90 to 180 atoms): 33 to 139 s each on 16 vCPUs (AMD EPYC, Intel Xeon).", "RPBE single point on a slab in our DFT code, with a search for lower electronic states, 11 runs (90 to 180 atoms): 44 to 137 s each on 16 vCPUs (AMD EPYC, Intel Xeon)."]}